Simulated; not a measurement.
{"material": "Nb₃Au₂ on AlN(10-10)", "family": "contacts to nitride semiconductors", "design": {"semiconductor": "AlN", "face": "(10-10)", "contact": "Nb3Au2"}, "name": "Nb₃Au₂ on AlN(10-10)", "semiconductor": "AlN", "semiconductor_face": "(10-10)", "contact": "Nb3Au2", "contact_structure": "relaxed from COD 1510447", "contact_space_group": "I4/mmm", "spin": "none, so any magnetic order is left out", "terminating_element": null, "segregated_element": null, "method": "Periodic cells of alternating semiconductor and contact, each with two interfaces and its own orientation of the contact, which takes the strain. The learned potential PET-MAD chose each cell's endings and arrangement. Our DFT code then relaxed all but the semiconductor's middle in r²SCAN (PAW, 480 eV). A barrier joins r²SCAN's Fermi level to the bulk's HSE06 band edges through the electrostatic potential in that middle, with spin–orbit coupling in the valence edge. It and the interface energy are means of the cell's two interfaces. The interface energy is against the bulk semiconductor and the strained contact, whose strain energy is the learned potential's, at the chemical potentials given, which are in the middle of any range that is left free, and against the pure element for any added atoms. That with no reservoir has each cell at the potentials that favour it least, of those that the two crystals allow. A relaxation has settled once its forces are under 0.12 eV/Å and the next step promises under 0.03 eV, or once they are under 0.35 eV/Å and two steps have gained under 0.03 eV.", "check_against_measurements": {"summary": "This method failed its comparison with measurements on such contacts. Against published electron barriers of 13 contacts on GaN and AlN, it was 1.16 eV off (root mean square), though studies of n-type and p-type layers differ by more than that among themselves. Within one study, the difference between two contacts was 1.00 eV off, which is worse than the 0.42 eV of predicting none. AlGaN₂, BN, most compounds and interface energies are unchecked. That comparison came before the search was made to favour stoichiometric faces, and a rerun of most of its cases was still worse than predicting none. The calculated gaps of GaN and AlN are 3.15 and 5.61 eV, against a measured 3.43 (Liu et al., MRS Proceedings) and 6.02 (Physical Review B 82, 075208, 2010). So these values are this method's, and aren't known to be a real contact's.", "properties": {}}, "notes": ["with one cell, the barrier is that of the arrangement found, and another search could give a different one", "every interface is clean and at 0 K; the search lets the outer 3 to 4 Å of each crystal mix, which for a reactive metal can take up most or all of the contact, as that may be only 11 Å thick", "the search is short and can miss the lowest arrangement, and the barriers have no image lowering or band bending", "the k-mesh is shifted to leave out the zone's centre, so states at a band's very edge aren't sampled; a negative barrier means that the Fermi level lies in the band, and its size is rough", "VASP supplied the band edges' small steps from the k-mesh to the true extrema, and the spin–orbit shift", "in choosing the cells, any more or less N than a stoichiometric face has was priced at whichever end of the semiconductor's range of chemical potentials favours it least"], "electron_barrier_eV": 2.56, "hole_barrier_eV": 3.04, "hse06_band_gap_eV": 5.61, "interface_energy_J_per_m2": 1.98, "interface_energy_with_no_reservoir_J_per_m2": 2.1, "values_are": "means over the cells", "cells_without_a_result": 0, "barrier_standard_error_eV": 0.27, "barrier_standard_error_is": "from the 0.27 eV by which such a contact's cells usually scatter", "chemical_potentials_against_the_elements_eV": {"Al": -1.63, "N": -1.63, "Nb": -0.16, "Au": -0.24}, "cells": [{"contact_face": "(001)", "contact_strains_percent": [3.4, -3.2], "area_angstrom2": 46.3, "formula": "Al54Au15N54Nb18", "electron_barrier_eV": 2.56, "hole_barrier_eV": 3.04, "interface_energy_J_per_m2": 1.98, "k_mesh": [6, 4, 1], "largest_force_eV_per_angstrom": 0.115, "relaxation_settled": true, "thickest_mixed_layer_angstrom": 0.0, "contact_atoms": 33, "contact_atoms_over_3.6_angstrom_from_the_semiconductors": 21, "structure_from_the_learned_potential": {"lattice_angstrom": [[0.0, 4.974, 0.0], [-9.318, 0.0, 0.0], [-3.784, 0.623, 37.782]], "species": ["Au", "Au", "Au", "Au", "Au", "Au", "Au", "Au", "Nb", "Nb", "Nb", "Al", "Al", "Al", "N", "N", "N", "Al", "N", "N", "N", "Al", "Al", "N", "Al", "N", "N", "Al", "Al", "N", "N", "N", "Al", "Al", "Al", "Al", "N", "Al", "N", "Al", "N", "Al", "N", "Al", "N", "Al", "N", "Al", "N", "Al", "N", "Al", "N", "Al", "N", "Al", "N", "Al", "N", "Al", "N", "Al", "N", "Al", "N", "Al", "N", "Al", "N", "Al", "N", "Al", "N", "Al", "N", "Al", "N", "Al", "N", "Al", "N", "Al", "N", "Al", "N", "Al", "N", "Al", "N", "Al", "N", "Al", "N", "Al", "N", "Al", "Al", "Al", "N", "N", "N", "Al", "Al", "Al", "N", "N", "N", "N", "N", "N", "Al", "Al", "Al", "N", "N", "N", "Al", "Al", "Al", "Nb", "Nb", "Nb", "Au", "Au", "Au", "Au", "Au", "Au", "Au", "Nb", "Nb", "Nb", "Nb", "Nb", "Nb", "Nb", "Nb", "Nb", "Nb", "Nb", "Nb"], "cartesian_positions_angstrom": [[-7.757, 0.828, -16.157], [-0.974, 3.584, -15.923], [-5.243, 3.586, -15.922], [-3.107, 1.306, -15.893], [-7.767, 3.246, -14.824], [-1.584, 0.337, -13.557], [-4.627, 0.338, -13.556], [-7.766, 0.677, -13.382], [-3.111, 2.833, -13.299], [-5.768, 2.792, -13.203], [-0.448, 2.788, -13.202], [-6.204, 0.065, -11.266], [-0.013, 0.064, -11.267], [-3.107, 5.004, -11.258], [-3.106, 3.076, -11.229], [-6.178, 3.108, -11.234], [-0.036, 3.108, -11.235], [-7.765, 2.504, -10.354], [-7.767, 0.606, -10.314], [-4.653, 0.6, -10.307], [-1.561, 0.6, -10.306], [-4.639, 2.491, -10.291], [-1.573, 2.491, -10.291], [-7.766, 3.081, -8.566], [-7.766, 4.979, -8.503], [-1.557, 3.082, -8.527], [-4.656, 3.082, -8.527], [-4.659, 4.978, -8.495], [-1.554, 4.978, -8.495], [-6.214, 0.598, -7.63], [-9.317, 0.598, -7.629], [-3.107, 0.596, -7.621], [-9.313, 2.495, -7.622], [-6.218, 2.494, -7.622], [-3.107, 2.49, -7.605], [-6.212, 0.014, -5.818], [-6.214, 3.089, -5.844], [-3.106, 0.012, -5.812], [-3.106, 3.088, -5.835], [0.001, 0.014, -5.817], [0.002, 3.089, -5.844], [-7.765, 2.501, -4.931], [-7.765, 0.602, -4.931], [-4.659, 2.501, -4.931], [-4.659, 0.602, -4.931], [-1.553, 2.501, -4.931], [-1.553, 0.602, -4.931], [-4.659, 0.014, -3.138], [-4.659, 3.089, -3.138], [-1.553, 0.014, -3.138], [-1.553, 3.089, -3.138], [-7.765, 0.014, -3.138], [-7.765, 3.089, -3.138], [-6.212, 2.501, -2.242], [-6.212, 0.602, -2.242], [-3.106, 2.501, -2.242], [-3.106, 0.602, -2.242], [0.0, 2.501, -2.242], [0.0, 0.602, -2.242], [-3.106, 0.014, -0.448], [-3.106, 3.089, -0.448], [0.0, 0.014, -0.448], [0.0, 3.089, -0.448], [-6.212, 0.014, -0.448], [-6.212, 3.089, -0.448], [-4.659, 2.501, 0.448], [-4.659, 0.602, 0.448], [-1.553, 2.501, 0.448], [-1.553, 0.602, 0.448], [-7.765, 2.501, 0.448], [-7.765, 0.602, 0.448], [-1.553, 0.014, 2.242], [-1.553, 3.089, 2.242], [-7.765, 0.014, 2.242], [-7.765, 3.089, 2.242], [-4.659, 0.014, 2.242], [-4.659, 3.089, 2.242], [-3.106, 2.501, 3.138], [-3.106, 0.602, 3.138], [0.0, 2.501, 3.138], [0.0, 0.602, 3.138], [-6.212, 2.501, 3.138], [-6.212, 0.602, 3.138], [0.0, 0.014, 4.931], [0.0, 3.089, 4.931], [-6.212, 0.014, 4.931], [-6.212, 3.089, 4.931], [-3.106, 0.014, 4.931], [-3.106, 3.089, 4.931], [-1.552, 2.499, 5.815], [-1.554, 0.601, 5.843], [-7.766, 2.5, 5.815], [-7.765, 0.602, 5.843], [-4.659, 2.5, 5.813], [-4.659, 0.602, 5.84], [-4.658, 4.982, 7.616], [-1.551, 4.981, 7.619], [-7.764, 4.981, 7.618], [-7.766, 3.085, 7.626], [-1.548, 3.085, 7.626], [-4.657, 3.086, 7.621], [-3.104, 2.493, 8.49], [-6.21, 2.494, 8.491], [-9.316, 2.494, 8.503], [-6.211, 0.598, 8.54], [-3.106, 0.597, 8.541], [0.0, 0.595, 8.547], [-6.213, 3.092, 10.293], [-3.098, 3.091, 10.291], [0.003, 3.091, 10.32], [-3.103, 4.982, 10.315], [-6.209, 4.982, 10.313], [-9.314, 4.982, 10.318], [-4.657, 0.612, 11.234], [-7.761, 0.611, 11.231], [-1.551, 0.605, 11.236], [-4.655, 2.569, 11.245], [-7.759, 2.551, 11.273], [-1.555, 2.546, 11.272], [-1.569, 0.334, 13.237], [-4.672, 0.5, 13.249], [-7.736, 0.352, 13.235], [-6.195, 3.017, 13.424], [-3.111, 2.986, 13.422], [-0.001, 2.782, 13.523], [-2.252, 1.54, 15.643], [-4.544, 4.108, 15.668], [-6.853, 1.476, 15.635], [-9.247, 4.579, 15.634], [-6.895, 4.08, 17.124], [-4.555, 1.612, 17.173], [-2.236, 4.118, 17.176], [-9.212, 1.936, 17.148], [-9.194, 4.242, 18.701], [-6.886, 1.72, 18.694], [-4.579, 4.154, 18.714], [-2.23, 1.654, 18.678], [-6.895, 4.29, 20.196], [-4.62, 1.724, 20.233], [-2.224, 4.042, 20.189], [-9.157, 1.728, 20.217]]}, "structure_relaxed_in_r2scan": {"lattice_angstrom": [[0.0, 4.974, 0.0], [-9.318, 0.0, 0.0], [-3.782, 0.63, 37.76]], "species": ["Au", "Au", "Au", "Au", "Au", "Au", "Au", "Au", "Nb", "Nb", "Nb", "Al", "Al", "Al", "N", "N", "N", "Al", "N", "N", "N", "Al", "Al", "N", "Al", "N", "N", "Al", "Al", "N", "N", "N", "Al", "Al", "Al", "Al", "N", "Al", "N", "Al", "N", "Al", "N", "Al", "N", "Al", "N", "Al", "N", "Al", "N", "Al", "N", "Al", "N", "Al", "N", "Al", "N", "Al", "N", "Al", "N", "Al", "N", "Al", "N", "Al", "N", "Al", "N", "Al", "N", "Al", "N", "Al", "N", "Al", "N", "Al", "N", "Al", "N", "Al", "N", "Al", "N", "Al", "N", "Al", "N", "Al", "N", "Al", "N", "Al", "Al", "Al", "N", "N", "N", "Al", "Al", "Al", "N", "N", "N", "N", "N", "N", "Al", "Al", "Al", "N", "N", "N", "Al", "Al", "Al", "Nb", "Nb", "Nb", "Au", "Au", "Au", "Au", "Au", "Au", "Au", "Nb", "Nb", "Nb", "Nb", "Nb", "Nb", "Nb", "Nb", "Nb", "Nb", "Nb", "Nb"], "cartesian_positions_angstrom": [[-7.754, 0.918, -16.137], [-0.956, 3.507, -15.93], [-5.259, 3.525, -15.942], [-3.115, 1.335, -15.89], [-7.765, 3.34, -14.805], [-1.613, 0.359, -13.516], [-4.603, 0.361, -13.517], [-7.766, 0.744, -13.368], [-3.108, 2.868, -13.3], [-5.767, 2.816, -13.218], [-0.446, 2.809, -13.216], [-6.197, 0.077, -11.281], [-0.016, 0.076, -11.282], [-3.105, 5.031, -11.262], [-3.106, 3.1, -11.223], [-6.169, 3.128, -11.217], [-0.043, 3.128, -11.215], [-7.765, 2.515, -10.387], [-7.765, 0.62, -10.311], [-4.649, 0.621, -10.29], [-1.562, 0.621, -10.288], [-4.641, 2.505, -10.303], [-1.57, 2.505, -10.302], [-7.765, 3.089, -8.558], [-7.765, 4.989, -8.532], [-1.558, 3.093, -8.512], [-4.654, 3.092, -8.513], [-4.658, 4.99, -8.513], [-1.554, 4.99, -8.512], [-6.215, 0.602, -7.622], [-9.314, 0.603, -7.621], [-3.106, 0.604, -7.611], [-9.31, 2.502, -7.637], [-6.219, 2.502, -7.637], [-3.106, 2.5, -7.614], [-6.213, 0.015, -5.833], [-6.214, 3.088, -5.834], [-3.106, 0.014, -5.826], [-3.106, 3.09, -5.821], [0.001, 0.015, -5.833], [0.002, 3.088, -5.833], [-7.765, 2.501, -4.931], [-7.765, 0.602, -4.931], [-4.659, 2.501, -4.931], [-4.659, 0.602, -4.931], [-1.553, 2.501, -4.931], [-1.553, 0.602, -4.931], [-4.659, 0.014, -3.138], [-4.659, 3.089, -3.138], [-1.553, 0.014, -3.138], [-1.553, 3.089, -3.138], [-7.765, 0.014, -3.138], [-7.765, 3.089, -3.138], [-6.212, 2.501, -2.242], [-6.212, 0.602, -2.242], [-3.106, 2.501, -2.242], [-3.106, 0.602, -2.242], [0.0, 2.501, -2.242], [0.0, 0.602, -2.242], [-3.106, 0.014, -0.448], [-3.106, 3.089, -0.448], [0.0, 0.014, -0.448], [0.0, 3.089, -0.448], [-6.212, 0.014, -0.448], [-6.212, 3.089, -0.448], [-4.659, 2.501, 0.448], [-4.659, 0.602, 0.448], [-1.553, 2.501, 0.448], [-1.553, 0.602, 0.448], [-7.765, 2.501, 0.448], [-7.765, 0.602, 0.448], [-1.553, 0.014, 2.242], [-1.553, 3.089, 2.242], [-7.765, 0.014, 2.242], [-7.765, 3.089, 2.242], [-4.659, 0.014, 2.242], [-4.659, 3.089, 2.242], [-3.106, 2.501, 3.138], [-3.106, 0.602, 3.138], [0.0, 2.501, 3.138], [0.0, 0.602, 3.138], [-6.212, 2.501, 3.138], [-6.212, 0.602, 3.138], [0.0, 0.014, 4.931], [0.0, 3.089, 4.931], [-6.212, 0.014, 4.931], [-6.212, 3.089, 4.931], [-3.106, 0.014, 4.931], [-3.106, 3.089, 4.931], [-1.552, 2.5, 5.83], [-1.552, 0.601, 5.832], [-7.767, 2.5, 5.83], [-7.766, 0.601, 5.832], [-4.659, 2.5, 5.827], [-4.659, 0.601, 5.83], [-4.659, 4.984, 7.628], [-1.551, 4.984, 7.631], [-7.769, 4.984, 7.631], [-7.772, 3.086, 7.619], [-1.549, 3.086, 7.619], [-4.66, 3.086, 7.614], [-3.104, 2.499, 8.511], [-6.216, 2.499, 8.51], [-9.319, 2.5, 8.532], [-6.214, 0.602, 8.524], [-3.104, 0.601, 8.528], [-0.002, 0.6, 8.541], [-6.222, 3.104, 10.28], [-3.101, 3.103, 10.282], [-0.004, 3.1, 10.317], [-3.103, 4.986, 10.328], [-6.219, 4.987, 10.323], [-9.321, 4.986, 10.343], [-4.662, 0.626, 11.197], [-7.764, 0.62, 11.222], [-1.558, 0.618, 11.235], [-4.662, 2.575, 11.241], [-7.763, 2.559, 11.298], [-1.561, 2.555, 11.302], [-1.594, 0.313, 13.255], [-4.687, 0.485, 13.22], [-7.708, 0.34, 13.244], [-6.166, 2.983, 13.432], [-3.153, 2.966, 13.435], [0.001, 2.777, 13.539], [-2.192, 1.594, 15.64], [-4.546, 4.194, 15.648], [-6.849, 1.489, 15.65], [-9.22, 4.608, 15.622], [-6.859, 4.106, 17.159], [-4.525, 1.68, 17.181], [-2.249, 4.174, 17.17], [-9.188, 1.928, 17.156], [-9.205, 4.232, 18.677], [-6.866, 1.738, 18.688], [-4.553, 4.173, 18.716], [-2.228, 1.691, 18.676], [-6.89, 4.296, 20.169], [-4.614, 1.681, 20.238], [-2.227, 4.104, 20.201], [-9.157, 1.695, 20.195]]}}], "notes_on_the_results": {"notes": ["the search could add or remove atoms at the chemical potentials given, as if from a reservoir, and the interface energy includes what that gained; had the two crystals been their only source, with pure elements left over, the same cells would give 2.10 J/m², or less if those elements reacted in turn"]}, "run_times": ["structure search with the learned potential PET-MAD (141 atoms): 625 s on 16 vCPUs (AMD EPYC).", "r²SCAN relaxation in our DFT code (141 atoms): 201 s on 16 vCPUs (AMD EPYC).", "r²SCAN single point in our DFT code (141 atoms): 814 s on 16 vCPUs (Intel Xeon)."]}